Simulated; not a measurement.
{"formula": "TaMn2", "space_group": "P6_3/mmc", "property": "electric field gradients and quadrupole couplings", "method": {"name": "r²SCAN", "program": "dft", "known_error": "In our tests on 74 crystals, none a known magnet or with a U, 83 quadrupole couplings lay typically 10% from the measured ones, but small ones can be far off, and in four salts with nearly degenerate d orbitals Fe's Mössbauer splittings were mostly 1.6 to 3 times too large."}, "notes": ["The gradients are for atoms at rest. Vzz is the tensor's principal value of largest size. A coupling is the size of eQVzz/h, for the isotope's tabulated quadrupole moment Q (Stone, IAEA, INDC(NDS)-0833, 2021). A site's number counts its element's sites in the structure's order.", "Spin–orbit coupling is left out, which can move the gradients at and beside Ta. In our tests it moved some heavy elements' by next to nothing, and Bi's in Bi₂Se₃ by over half.", "The remaining notes are on the crystal's structure and ground state.", "A non-collinear magnetic order, of which none was calculated, may be lower.", "r²SCAN can give a metal moments that are too large, or that the real one lacks, and can choose the wrong order."], "caution": "Some of these results are doubtful; see the notes after them.", "values": {"sites": {"Ta": {"Vzz_1e21_V_per_m2": -8.16, "asymmetry": 0.88, "isotope": "181Ta", "quadrupole_coupling_size_MHz": 625, "highest_NQR_line_MHz": 123}, "Mn1": {"Vzz_1e21_V_per_m2": -3.12, "asymmetry": 0.45, "Vzz_axis": "along c", "isotope": "55Mn", "quadrupole_coupling_size_MHz": 24.9, "highest_NQR_line_MHz": 7.21}, "Mn2": {"Vzz_1e21_V_per_m2": -0.87, "asymmetry": 0.64, "Vzz_axis": "at right angles to c", "isotope": "55Mn", "quadrupole_coupling_size_MHz": 6.96, "highest_NQR_line_MHz": 1.95}}}, "structure": {"cell": {"a": 4.972, "c": 7.988}, "sites": [["Ta", "4f", "1/3", "2/3", 0.0683], ["Mn", "2a", 0, 0, 0], ["Mn", "6h", 0.8284, 0.6568, 0.25]], "relaxed_in": "r²SCAN", "starting_structure": "a calculated one from the Materials Project"}, "ground_state": {"method": "r²SCAN", "program": "dft", "energy_above_hull_meV_per_atom": 0, "magnetic_order": "antiferromagnetic"}, "notes_on_the_results": {"notes": ["By Löwdin's projections, Mn1's d orbitals hold 5.73 electrons, and dxy + dx²−y² − (dxz + dyz)/2 − dz² is −0.08, with z along the axis of Vzz; Mn2's d orbitals hold 5.73 electrons, and dxy + dx²−y² − (dxz + dyz)/2 − dz² is −0.07, with z along the axis of Vzz. These counts move charge from anions to cations, so they compare only between sites with like neighbours, and to about 0.03 electron. A positive imbalance makes Vzz more positive, but uneven p orbitals, which aren't counted, often outweigh it.", "At Ta, a coarser mesh of k-points may change the gradient by up to a quarter, or by 0.04 × 10²¹ V/m² where it is small.", "The gradients are those of the magnetic state, whose order, uneven filling of the orbitals or slight distortion can give a site a gradient or an asymmetry that the structure's symmetry forbids. Where it makes a site's atoms differ, the largest is given. Vzz runs from −0.87 to −0.16 at Mn2. An NQR line leaves out the hyperfine field of that order, which would split it.", "Where the asymmetry is near 1, Vzz's sign and axis say little.", "The remaining notes are on the crystal's structure and ground state.", "In its magnetic order, a distortion strains the crystal by up to 1.1% and shifts atoms by up to 0.07 Å, which is averaged out in the structure that is given."]}, "run_times": {"this_property": ["r²SCAN single point with electric field gradients, 2 runs (24 atoms, spin-polarised): 50 s (240 k-points) and 87 s (540 k-points) on 16 vCPUs (AMD EPYC).", "r²SCAN single point (24 atoms, 240 k-points, spin-polarised): 83 s on 16 vCPUs (AMD EPYC).", "Together these used 59 vCPU-minutes."]}}